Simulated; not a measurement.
{"formula": "Cs2ZnGe3Te8", "space_group": "P2_12_12_1", "property": "the gap and the moments in a hybrid functional", "method": {"name": "a hybrid functional, starting from the crystal as relaxed in r²SCAN+rVV10", "program": "dft", "settings": {"hybrid": "r2SCAN0"}, "run_in": "r²SCAN0", "as_run": ["The DFT code calculated the crystal as relaxed in r²SCAN+rVV10, with no atom moved, in r²SCAN0, which has 25% exact exchange at every range, with the rest of exchange and correlation from r²SCAN."], "in_general": "Bands and any moments are made self-consistent in the hybrid from the ground state's magnetic order, with atoms held and without spin–orbit coupling. The less a crystal screens, the more exact exchange it needs. In our tests against 125 nonmagnetic solids' measured gaps, HSE06 was mostly nearer where PBE0 gave under 5 eV, which averaged 0.5 too wide. PBE0 was nearer above. Beyond 6.5 eV both fell short. The DFT code gives the levels and the moments, and our own scripts find the band edges among them.", "caveats": ["Spin–orbit coupling, which is left out, may narrow this gap. In our tests on 257 tellurides, pooled over methods from PBE and r²SCAN to hybrids and G₀W₀, it took 0.2 eV off the gap in the median, and up to 0.6."]}, "notes": ["The DFT code calculated the crystal as relaxed in r²SCAN+rVV10, with no atom moved, in r²SCAN0, which has 25% exact exchange at every range, with the rest of exchange and correlation from r²SCAN."], "structure": {"cell": {"a": 8.167, "b": 13.139, "c": 18.851}, "sites": [["Cs", "4a", 0.2468, 0.1125, 0.4496], ["Cs", "4a", 0.2441, 0.8185, 0.3498], ["Zn", "4a", 0.0108, 0.0013, 0.1546], ["Ge", "4a", 0.0025, 0.5132, 0.8475], ["Ge", "4a", 0.2345, 0.5695, 0.5183], ["Ge", "4a", 0.2429, 0.5585, 0.1755], ["Te", "4a", 0.0082, 0.8827, 0.5462], ["Te", "4a", 0.0128, 0.8873, 0.7615], ["Te", "4a", 0.021, 0.1212, 0.2679], ["Te", "4a", 0.0307, 0.1238, 0.0428], ["Te", "4a", 0.238, 0.3732, 0.5445], ["Te", "4a", 0.2403, 0.3745, 0.3427], ["Te", "4a", 0.2454, 0.1335, 0.6527], ["Te", "4a", 0.2489, 0.3625, 0.1494]], "relaxed_in": "r²SCAN+rVV10", "starting_structure": "a measured one from the Crystallography Open Database"}, "values": {"band_gap_by_r²SCAN0_in_eV": 1.92}, "notes_on_the_results": {"notes": ["Band gap (r²SCAN0): 1.92 eV, direct, at a point near k = (0, 0.28, 0). The valence bands are as high at Γ, to within 0.01 eV. Spin–orbit coupling, which is left out, may narrow this gap. In our tests on 257 tellurides, pooled over methods from PBE and r²SCAN to hybrids and G₀W₀, it took 0.2 eV off the gap in the median, and up to 0.6. r²SCAN+rVV10's own gap is 0.72 eV, and its least direct gap is 0.74 eV. Here k is in the reciprocal axes of the conventional cell."]}, "run_times": {"this_calculation": ["r²SCAN0 single point (56 atoms, 4 k-points): 2.1 min on 32 vCPUs (AMD EPYC).", "r²SCAN0 single point with band energies (56 atoms, 4 k-points, bands at 3 k-points): 5.3 min on 32 vCPUs (AMD EPYC).", "Together these used 3.9 vCPU-hours."]}}